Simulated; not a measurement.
{"formula": "TiNiP2", "space_group": "P4/nmm", "property": "orbital make-up of the electronic states", "method": {"name": "r²SCAN, with Löwdin's projections of the states", "program": "our DFT code", "known_error": "In our tests on 61 crystals, our DFT code and VASP agreed within 0.05 eV on a centre and 1 point on a share nine times in ten, but another choice of orbitals often changes a share by 10 to 60% of itself, and typically moves a centre by 0.1 eV, or by 0.3 for an early metal's d and 0.7 for a metal's p."}, "notes": ["Our DFT code projects the states on free atoms' orbitals, made orthogonal by Löwdin's method, and our own script averages over energy, so counts and shares are approximate.", "A shell's centre is the mean energy of the middle 80% of its filled states, over all its element's atoms, and its marks are the means around their 10% and 90% points. Its count includes its share of the bonds, so a formally empty shell has one too.", "Energies are from the Fermi level, and states are counted down to −12 eV, or −17 for Ti 3d and P 3p. A shell may have gaps between its marks, so its centre is a mean and needn't be a level. Weight in a distant band can pull a mark far out, and the centre too.", "Densities of states are of both spins, and are converged to about 5%, except beside narrow peaks and in dips. Those at the Fermi level are averaged over about 0.1 eV, so beside a steep edge they take in its tail.", "The rest of the states lies in shells that aren't named, such as most elements' outer s, or in no orbital, as between the atoms. Most metals' empty p shells aren't projected on, so their neighbours' counts and shares take in part of that weight."], "structure": {"origin_choice": 2, "cell": {"a": 3.49, "c": 8.527}, "sites": [["Ti", "2c", 0.25, 0.25, 0.2782], ["Ni", "2a", 0.75, 0.25, 0], ["P", "2b", 0.75, 0.25, 0.5], ["P", "2c", 0.25, 0.25, 0.8351]], "relaxed_in": "r²SCAN", "starting_structure": "a calculated one from the Alexandria database"}, "values": {"filled_shells": {"Ti 3d": {"electrons_per_atom": 3.1, "centre_eV": -2.7, "lower_mark_eV": -7.5, "upper_mark_eV": -0.4}, "Ni 3d": {"electrons_per_atom": 8.9, "centre_eV": -2.58, "lower_mark_eV": -4.9, "upper_mark_eV": -0.8}, "P 3p": {"electrons_per_atom": 3.6, "centre_eV": -5.01, "lower_mark_eV": -8.7, "upper_mark_eV": -1.9}}, "states_at_the_fermi_level_per_eV_per_atom": 0.25, "mean_states_per_eV_per_atom_in_ranges_from_the_fermi_level": {"−1.5 to 0 eV": 0.58, "−0.3 to 0 eV": 0.45, "0 to 0.3 eV": 0.37, "0 to 1.5 eV": 0.48}, "shares_at_the_fermi_level_percent": {"Ti 3d": 39, "P 3p": 26, "Ni 3d": 24, "the rest": 11}, "states_at_the_fermi_level_per_eV_per_atom_of_its_element": {"Ti 3d": 0.39, "Ni 3d": 0.24, "P 3p": 0.13}}, "ground_state": {"method": "r²SCAN", "program": "our DFT code", "energy_above_hull_meV_per_atom": 74, "magnetic_order": "none"}, "notes_on_the_results": {"notes": ["Within 1.5 eV of the Fermi level the density of states, per eV and atom and averaged over about 0.1 eV, is highest (1.14) at −0.35 eV. It stays above half of that from −0.72 to −0.23 eV. Within 1.5 eV of the Fermi level it is lowest (0.23) at −0.05 eV.", "The remaining notes are on the crystal's structure and ground state.", "Another structure of this formula, one from Alexandria in space group Pnma, lies 14 meV per atom below the crystal."]}, "run_times": {"this_property": ["Our DFT code, r²SCAN single point with density of states (8 atoms, 400 k-points, 2,888-point k-mesh for the density of states): 72 s on 4 vCPUs (Intel Xeon)."]}}